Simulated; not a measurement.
{"film": "amorphous SiO₂", "guest": "V", "method": "Plane-wave PAW DFT in our DFT code, at Γ, in fixed periodic cells with one added atom of the guest. Many starts were proposed by a learned potential, and r²SCAN found every structure here, with a cutoff of 330 eV, coarse grids and a held total spin. Energies are single points at those structures, with a free spin and the program's search for lower electronic states, in r²SCAN, r²SCAN+rVV10 and PBEsol at 570 eV, and in HSE06 and DD-PBE0 at 510 eV. (The cutoffs are smooth, and the program's warnings quote their upper ends, 10% higher.) Another method may prefer another site, spin or path than r²SCAN's. DD-PBE0 is PBE0 with 1/ε∞ of exact exchange, here 0.47. A full shell with a wide gap was tested for a magnetic state only in r²SCAN. There is no spin–orbit coupling, and no thermal or zero-point term. A cell's highest filled and lowest empty Kohn–Sham levels are given where they lie at the guest, shifted for its images, which can put them outside the gap.", "cells": "The film is modelled by 6 periodic cells, with no surface, which were chosen from 12 for a low energy, a wide gap and few dangling bonds. First the learned potential PET-MAD-S 1.6 quenched them from the melt at a median rate of about 80 K/ps, with springs to keep hot anions from pairing. r²SCAN, in an earlier build of our DFT code, then aged each by keeping whichever of over 100 local disturbances lowered it, and r²SCAN+rVV10 relaxed it to zero stress. This record uses 4 of them.", "check_against_measurements": "We found no measured energy of solution or charge level to check these against. Ten ions' bonds in silica, two silicate glasses and As₂Se₃ were a mean of 3.7% from those in X-ray absorption, and mostly too long, which missed our mark of 3%. The measured ions have compensating charges nearby, which these lack, and six are in a glass of another composition.", "known_errors": "Cells scatter by a median 0.14 eV, and in 10 trials another seed's first search moved the stablest energy by a mean of 0.15 eV (each about 6% of a typical one), and at worst by 0.65 eV. In cells four times as large, 9 energies at charge +1 moved by a mean of 0.02 eV (about 1%), 16 at +2 by 0.10 eV (2%), and 10 at higher charges by 0.25 eV (5%), and at worst by 0.53 eV. About a tenth of charged sites have a potential that is centred away from the guest, and can be further off. VASP's r²SCAN, at the same structures, differed from 21 energies of solution by a mean of 0.04 eV (1.5%). A search twice as hard found a site over 0.1 eV lower for 16 of 81 charges, and ended that much higher for 3. Real films have rarer and deeper sites, and other defects, than a few small cells do, and their density may differ.", "film_alone": {"atoms_in_a_cell": {"O": 72, "Si": 36}, "density_g_per_cm3": 2.24, "r²SCAN_permittivity_at_Γ_as_a_median_of_three_cells": {"static": 3.82, "optical": 2.14}, "gap_at_Γ_eV": {"r²SCAN": 6.39, "r²SCAN+rVV10": 6.27, "PBEsol": 5.66, "HSE06": 7.5, "DD-PBE0": 10.58}}, "definitions": "An energy of solution is that of moving one atom from its own crystal (bcc V, relaxed in each semilocal method on a dense mesh), or from the vacuum, to the lowest site found in a cell. Any electrons go to or from the middle of that method's gap. A real contact sets another Fermi level, and each eV higher adds the charge × 1 eV, so a negative energy needn't mean that the metal dissolves. A charge is the whole cell's, and needn't be the guest's oxidation state. Its images are corrected by Kumagai and Oba's scheme. Charges from 0 to +3 were tried. A learned potential relaxed over 100 starts in a cell, in its voids and its bonds, and at each charge r²SCAN relaxed the lowest few and some others. The guest replaces no atom, so a slow reaction with the film could end lower. A charge has values only if r²SCAN leaves no loose electron, hole or spin in the film in at least half of the cells, though the film's own bonds may take up or give a pair of electrons. A level under 0 or over the gap lies in a band. Two of the film's atoms count as bonded up to 0.33 Å over their covalent radii's sum, unless both are Si, Ge, B or P and they share two or more N, O or C neighbours. A bond is listed as broken or made only if their distance also changes by over 0.5 Å, and a metal's contacts with metals, Si or Ge aren't listed.", "stablest_charge_at_mid-gap": {"r²SCAN": "+1", "r²SCAN+rVV10": "+1", "PBEsol": "+1", "HSE06": "+2", "DD-PBE0": "+2"}, "its_mean_energy_of_solution_eV": {"from_its_crystal": {"r²SCAN": 1.95, "r²SCAN+rVV10": 1.85, "PBEsol": 3.07}, "from_the_free_atom": {"r²SCAN": -2.7, "r²SCAN+rVV10": -3.06, "PBEsol": -2.9, "HSE06": -2.96, "DD-PBE0": -3.89}}, "references'_moments_μB": {"the_free_atom": 5.0}, "mean_charge_levels_over_the_valence_edge_eV": {"r²SCAN": {"+3/+2": 0.01, "+2/+1": 3.12, "+1/0": 3.89}, "r²SCAN+rVV10": {"+3/+2": 0.03, "+2/+1": 3.11, "+1/0": 3.9}, "PBEsol": {"+3/+2": 0.19, "+2/+1": 2.72, "+1/0": 3.23}, "HSE06": {"+3/+2": 0.66, "+2/+1": 4.02, "+1/0": 4.73}, "DD-PBE0": {"+3/+2": 2.12, "+2/+1": 6.06, "+1/0": 6.86}}, "methods_agree_on": {"the_stablest_charge": false, "the_sign_from_its_crystal": true, "the_sign_from_the_free_atom": true}, "by_charge": {"0": {"mean_from_its_crystal_eV": {"r²SCAN": 2.64, "r²SCAN+rVV10": 2.62, "PBEsol": 3.47}, "mean_from_the_free_atom_eV": {"r²SCAN": -2.01, "r²SCAN+rVV10": -2.29, "PBEsol": -2.5, "HSE06": -1.71, "DD-PBE0": -1.55}, "r²SCAN_lowest_sites": {"cell 1": {"from_its_crystal_eV": 2.67, "film's_bonds_changed": {"broken": {"Si–O": 1}}, "neighbours_Å": "O 1.86, O 2.37, O 2.41, Si 2.48, O 2.50", "guest's_Bader_charge_e": 1.26, "cell's_moment_μB": 3.0, "guest's_Hirshfeld_moment_μB": 2.71, "highest_filled_level": {"over_the_film's_valence_edge_eV": 3.89, "share_on_the_guest": 0.81}, "lowest_empty_level": {"over_the_film's_valence_edge_eV": 5.85, "share_on_the_guest": 0.83}, "atoms_within_3.6_Å_of_the_guest_xyz": "O -0.20 -1.18 -1.42; O -1.35 1.47 1.28; O -0.26 -1.93 1.43; Si -0.23 1.71 -1.78; O 1.53 -0.25 1.96; Si 0.39 -1.17 2.71; Si -2.26 2.22 0.07; Si -0.54 -2.67 -1.81; O -1.34 2.81 -1.10; O -0.76 -0.20 3.28; O -3.26 1.05 -0.44; Si -1.46 1.21 2.91; O -0.90 1.25 -3.21; Si -1.23 -3.20 1.04"}, "cell 2": {"from_its_crystal_eV": 2.64, "film's_bonds_changed": {"broken": {"Si–O": 2}}, "neighbours_Å": "O 1.87, O 1.87, Si 2.45, O 2.74", "guest's_Bader_charge_e": 1.39, "cell's_moment_μB": 3.0, "guest's_Hirshfeld_moment_μB": 2.6, "highest_filled_level": {"over_the_film's_valence_edge_eV": 4.02, "share_on_the_guest": 0.7}, "lowest_empty_level": {"over_the_film's_valence_edge_eV": 5.85, "share_on_the_guest": 0.76}, "atoms_within_3.6_Å_of_the_guest_xyz": "O 1.62 0.18 0.92; O -0.69 -0.89 -1.49; Si -0.90 -0.79 2.14; O 0.89 2.55 -0.51; O 1.03 1.06 -2.58; Si -2.14 -1.43 -1.84; Si 3.18 0.19 1.02; O -3.24 -0.87 -0.77; O -0.53 3.07 1.53; Si 0.98 2.60 -2.12; O -1.65 0.28 3.15"}, "cell 3": {"from_its_crystal_eV": 2.65, "film's_bonds_changed": {"broken": {"Si–O": 2}, "made": {"Si–Si": 1}}, "neighbours_Å": "O 1.87, O 1.89, O 2.17, O 2.36", "cell's_moment_μB": 3.0, "guest's_Hirshfeld_moment_μB": 2.67, "highest_filled_level": {"over_the_film's_valence_edge_eV": 4.01, "share_on_the_guest": 0.8}, "lowest_empty_level": {"over_the_film's_valence_edge_eV": 5.46, "share_on_the_guest": 0.82}, "atoms_within_3.6_Å_of_the_guest_xyz": "O -0.17 -0.60 1.76; O 1.61 0.97 0.20; O -1.31 -1.51 -0.85; O -0.42 0.31 -2.30; Si -1.69 -0.74 -2.27; Si 1.57 2.55 0.27; Si 0.96 -1.38 2.58; O 0.01 3.04 0.53; Si -0.47 -2.97 -0.91; O 0.82 -2.56 -1.79; O 0.06 -3.55 0.49"}, "cell 4": {"from_its_crystal_eV": 2.61, "film's_bonds_changed": {"broken": {"Si–O": 1}}, "neighbours_Å": "O 2.06, O 2.11, O 2.17, O 2.18, O 2.23, O 2.27", "guest's_Bader_charge_e": 1.52, "cell's_moment_μB": 3.0, "guest's_Hirshfeld_moment_μB": 2.65, "highest_filled_level": {"over_the_film's_valence_edge_eV": 4.01, "share_on_the_guest": 0.79}, "atoms_within_3.6_Å_of_the_guest_xyz": "O 1.33 -1.54 0.33; O -1.33 1.63 0.14; O -1.20 -1.57 -0.91; O 0.07 1.18 -1.83; O 0.07 -0.37 2.20; O 1.76 1.44 0.04; Si 1.53 -1.13 1.85; Si 1.51 1.86 -1.54; Si -1.52 1.98 -1.64; O -2.48 -0.40 1.91; O -2.35 0.60 -2.05; Si -2.29 -0.98 -2.06; Si -1.21 -3.06 -0.15; O -1.15 -2.79 1.42; Si -1.32 -0.58 3.04; O 2.71 0.00 2.01; Si -1.25 2.98 1.05; Si 2.87 1.41 1.24"}}}, "+1": {"mean_from_its_crystal_eV": {"r²SCAN": 1.95, "r²SCAN+rVV10": 1.85, "PBEsol": 3.07}, "mean_from_the_free_atom_eV": {"r²SCAN": -2.7, "r²SCAN+rVV10": -3.06, "PBEsol": -2.9, "HSE06": -2.7, "DD-PBE0": -3.12}, "r²SCAN_lowest_sites": {"cell 1": {"from_its_crystal_eV": 2.06, "charge_correction_in_that_eV": 0.44, "film's_bonds_changed": "none", "neighbours_Å": "O 2.16, O 2.23, O 2.25, O 2.31", "guest's_Bader_charge_e": 0.95, "cell's_moment_μB": 4.0, "guest's_Hirshfeld_moment_μB": 3.51, "highest_filled_level": {"over_the_film's_valence_edge_eV": 3.45, "share_on_the_guest": 0.88}, "atoms_within_3.6_Å_of_the_guest_xyz": "O 1.29 -1.57 -0.73; O -1.27 -0.68 1.71; O -1.90 1.19 0.19; O 1.81 0.76 -1.22; Si 2.00 -0.72 -1.94; Si -2.63 0.16 1.28; O -0.12 3.00 -0.76; Si -1.38 2.77 0.21; Si -0.35 -0.46 3.09; O 0.99 -1.35 2.94; O -0.03 1.12 3.28; Si 1.63 -3.15 -0.34"}, "cell 2": {"from_its_crystal_eV": 1.95, "charge_correction_in_that_eV": 0.42, "film's_bonds_changed": "none", "neighbours_Å": "O 2.28, O 2.30, O 2.32, O 2.42", "guest's_Bader_charge_e": 0.96, "cell's_moment_μB": 4.0, "guest's_Hirshfeld_moment_μB": 3.56, "highest_filled_level": {"over_the_film's_valence_edge_eV": 3.57, "share_on_the_guest": 0.82}, "atoms_within_3.6_Å_of_the_guest_xyz": "O -0.37 -1.15 -1.94; O 1.30 0.72 -1.75; O -1.48 -1.52 0.93; O 0.90 1.49 1.69; Si 0.42 -0.09 -2.91; O 1.14 -2.80 -0.67; Si -0.13 -2.76 -1.65; Si -1.02 -1.78 2.50; O -0.79 3.13 0.44; O 3.32 -0.39 -0.50; Si -0.12 2.81 1.88; Si 2.96 0.73 -1.58; O -1.04 -0.35 3.30; Si -2.47 -2.51 -0.02"}, "cell 3": {"from_its_crystal_eV": 1.86, "charge_correction_in_that_eV": 0.43, "film's_bonds_changed": "none", "neighbours_Å": "O 2.15, O 2.19, O 2.23, O 2.69", "guest's_Bader_charge_e": 0.95, "cell's_moment_μB": 4.0, "guest's_Hirshfeld_moment_μB": 3.55, "highest_filled_level": {"over_the_film's_valence_edge_eV": 3.52, "share_on_the_guest": 0.89}, "lowest_empty_level": {"over_the_film's_valence_edge_eV": 5.24, "share_on_the_guest": 0.5}, "atoms_within_3.6_Å_of_the_guest_xyz": "O 1.09 1.83 0.29; O -1.57 -1.47 0.41; O -0.38 0.46 -2.15; O 2.06 0.02 1.73; O -0.69 -0.66 2.89; Si -1.92 -1.27 2.04; Si 2.34 1.55 1.32; Si 0.93 1.17 -2.88; Si 0.77 3.11 -0.69; O -2.46 -1.01 -2.05; Si -2.70 -1.88 -0.76; Si -1.71 -0.03 -3.06; O -0.82 3.39 -0.59; O 1.27 2.55 -2.13"}, "cell 4": {"from_its_crystal_eV": 1.94, "charge_correction_in_that_eV": 0.42, "film's_bonds_changed": "none", "neighbours_Å": "O 2.19, O 2.19, O 2.30, O 2.32", "guest's_Bader_charge_e": 0.96, "cell's_moment_μB": 4.0, "guest's_Hirshfeld_moment_μB": 3.47, "highest_filled_level": {"over_the_film's_valence_edge_eV": 3.43, "share_on_the_guest": 0.84}, "atoms_within_3.6_Å_of_the_guest_xyz": "O 2.12 0.50 -0.14; O -0.62 -1.14 -1.77; O 0.10 0.83 2.14; O -2.29 -0.01 -0.36; O -1.50 2.27 0.69; Si -2.20 -1.37 -1.31; Si -2.45 1.65 -0.48; Si 1.02 -0.31 2.93; Si -0.79 2.24 2.16; O 2.40 -0.62 2.16; Si 2.59 1.77 -1.11; O 0.25 -1.70 2.89; Si 3.24 0.15 1.05; Si 0.37 -1.71 -2.96; O -1.93 2.25 -1.90; O 1.77 1.75 -2.50; O 1.71 -0.80 -3.05"}}}, "+2": {"mean_from_its_crystal_eV": {"r²SCAN": 2.02, "r²SCAN+rVV10": 1.88, "PBEsol": 3.18}, "mean_from_the_free_atom_eV": {"r²SCAN": -2.63, "r²SCAN+rVV10": -3.04, "PBEsol": -2.79, "HSE06": -2.96, "DD-PBE0": -3.89}, "r²SCAN_lowest_sites": {"cell 1": {"from_its_crystal_eV": 2.25, "charge_correction_in_that_eV": 1.63, "film's_bonds_changed": "none", "neighbours_Å": "O 2.11, O 2.12, O 2.16, O 2.18, O 2.79", "guest's_Bader_charge_e": 1.57, "cell's_moment_μB": 3.0, "guest's_Hirshfeld_moment_μB": 2.77, "highest_filled_level": {"over_the_film's_valence_edge_eV": -0.18, "share_on_the_guest": 0.89}, "lowest_empty_level": {"over_the_film's_valence_edge_eV": 2.28, "share_on_the_guest": 0.84}, "atoms_within_3.6_Å_of_the_guest_xyz": "O -0.87 -0.30 1.90; O -1.91 -0.93 -0.16; O 1.07 0.89 -1.65; O -0.51 2.11 -0.20; O 0.93 -2.56 0.62; Si -2.04 -1.40 1.43; Si 0.75 2.49 -1.24; O -1.55 -0.69 -2.62; Si -2.76 -0.63 -1.56; Si -0.10 -0.15 3.38; O 3.14 -1.29 0.27; Si 1.79 0.07 -2.95"}, "cell 2": {"from_its_crystal_eV": 1.89, "charge_correction_in_that_eV": 1.68, "film's_bonds_changed": "none", "neighbours_Å": "O 2.08, O 2.10, O 2.10, O 2.23, O 2.25, O 2.39", "guest's_Bader_charge_e": 1.56, "cell's_moment_μB": 3.0, "guest's_Hirshfeld_moment_μB": 2.68, "highest_filled_level": {"over_the_film's_valence_edge_eV": 0.67, "share_on_the_guest": 0.85}, "lowest_empty_level": {"over_the_film's_valence_edge_eV": 3.13, "share_on_the_guest": 0.81}, "atoms_within_3.6_Å_of_the_guest_xyz": "O 1.79 -0.89 0.57; O -0.44 -1.07 -1.75; O -1.63 1.27 -0.37; O -0.51 1.22 1.80; O -0.31 -1.62 1.53; O 1.21 0.83 -1.89; Si 1.24 -1.43 2.03; Si 0.05 0.12 -2.82; Si -1.97 1.73 1.19; O 1.30 -0.23 3.08; O -1.30 1.00 -2.95; Si -2.16 1.84 -1.85; Si 0.46 1.15 3.16; Si 3.03 -1.51 -0.34; O -2.84 -1.66 1.09; Si -1.75 -2.05 2.23; Si -1.08 -2.55 -2.20; Si 2.88 1.01 -1.91"}, "cell 3": {"from_its_crystal_eV": 2.06, "charge_correction_in_that_eV": 1.66, "film's_bonds_changed": "none", "neighbours_Å": "O 2.10, O 2.13, O 2.14, O 2.16, O 2.21", "guest's_Bader_charge_e": 1.55, "cell's_moment_μB": 3.0, "guest's_Hirshfeld_moment_μB": 2.73, "highest_filled_level": {"over_the_film's_valence_edge_eV": 0.22, "share_on_the_guest": 0.86}, "lowest_empty_level": {"over_the_film's_valence_edge_eV": 2.53, "share_on_the_guest": 0.83}, "atoms_within_3.6_Å_of_the_guest_xyz": "O 0.04 1.36 1.60; O -1.07 1.00 -1.55; O 0.13 -1.80 -1.15; O -1.94 -0.90 -0.27; O 0.67 -1.01 1.85; Si -1.24 -2.42 -0.41; Si 0.35 0.27 2.85; Si -2.35 -0.06 -1.69; O -0.66 -3.03 0.97; Si 0.31 2.99 1.25; O 0.92 3.13 -0.26; Si 0.72 -2.70 1.81; Si -0.53 1.85 -2.88; O 0.82 1.09 -3.29"}, "cell 4": {"from_its_crystal_eV": 1.88, "charge_correction_in_that_eV": 1.66, "film's_bonds_changed": "none", "neighbours_Å": "O 2.07, O 2.12, O 2.14, O 2.15, O 2.30", "guest's_Bader_charge_e": 1.56, "cell's_moment_μB": 3.0, "guest's_Hirshfeld_moment_μB": 2.72, "highest_filled_level": {"over_the_film's_valence_edge_eV": 0.21, "share_on_the_guest": 0.86}, "lowest_empty_level": {"over_the_film's_valence_edge_eV": 2.55, "share_on_the_guest": 0.84}, "atoms_within_3.6_Å_of_the_guest_xyz": "O -0.72 -1.42 -1.31; O -0.05 1.71 1.25; O -1.96 0.86 0.00; O 0.60 -1.17 1.70; O 0.16 0.69 -2.19; Si -1.00 -0.45 -2.63; Si -1.65 2.11 1.07; Si 1.39 2.15 1.94; O -1.03 -3.01 0.74; Si -1.44 -2.85 -0.80; Si 0.01 -2.75 1.92; Si 1.22 -0.56 3.17; O 1.88 0.84 2.78; O 2.45 2.33 0.76; O -2.46 0.21 -2.46; Si -3.15 0.96 -1.19; Si 1.32 1.81 -2.71"}}}, "+3": {"mean_from_its_crystal_eV": {"r²SCAN": 5.21, "r²SCAN+rVV10": 4.98, "PBEsol": 5.83}, "mean_from_the_free_atom_eV": {"r²SCAN": 0.56, "r²SCAN+rVV10": 0.06, "PBEsol": -0.15, "HSE06": 0.13, "DD-PBE0": -0.73}, "r²SCAN_lowest_sites": {"cell 1": {"from_its_crystal_eV": 5.71, "charge_correction_in_that_eV": 3.8, "film's_bonds_changed": "none", "neighbours_Å": "O 2.00, O 2.02, O 2.08, O 2.10, O 2.11, O 2.26, O 2.79", "guest's_Bader_charge_e": 1.96, "cell's_moment_μB": 2.0, "guest's_Hirshfeld_moment_μB": 1.84, "lowest_empty_level": {"over_the_film's_valence_edge_eV": -0.66, "share_on_the_guest": 0.79}, "atoms_within_3.6_Å_of_the_guest_xyz": "O -1.64 -1.00 0.56; O -1.36 1.46 -0.30; O 1.92 -0.04 -0.81; O 1.08 1.68 0.64; O -0.62 0.00 -2.01; O 0.26 -0.90 2.06; Si -0.72 -2.11 1.45; Si 2.17 1.62 -0.63; O 0.19 -2.77 0.30; Si -1.59 1.36 -1.95; Si 2.42 -1.43 -1.69; Si -2.17 2.30 0.93; Si 0.58 2.54 2.05; Si -0.38 -1.37 -3.00; Si -3.19 -0.39 0.99; O 1.16 -1.72 -2.65; O 1.55 2.30 -1.93; O -2.93 1.07 1.64; O 0.71 1.41 3.17; O -0.97 2.91 1.79; Si 0.94 -0.17 3.43"}, "cell 2": {"from_its_crystal_eV": 4.59, "charge_correction_in_that_eV": 3.52, "film's_bonds_changed": {"broken": {"Si–O": 1}, "made": {"Si–O": 1}}, "neighbours_Å": "O 1.78, O 2.00, O 2.00, O 2.09", "guest's_Bader_charge_e": 1.96, "cell's_moment_μB": 2.0, "guest's_Hirshfeld_moment_μB": 1.87, "highest_filled_level": {"over_the_film's_valence_edge_eV": -1.8, "share_on_the_guest": 0.74}, "lowest_empty_level": {"over_the_film's_valence_edge_eV": -0.06, "share_on_the_guest": 0.78}, "atoms_within_3.6_Å_of_the_guest_xyz": "O -0.64 -1.48 0.76; O 1.03 -0.26 -1.69; O 0.82 0.76 1.66; O -0.78 1.92 0.26; Si -0.24 2.07 1.89; O -0.82 -2.04 -2.12; Si 0.16 -1.08 -2.97; Si 2.77 -0.20 -1.62; Si -0.93 -2.20 2.20; O 3.16 -1.30 -0.53; Si 2.05 0.39 2.78; Si -1.22 3.28 -0.77; O -1.33 1.57 2.94"}, "cell 3": {"from_its_crystal_eV": 5.47, "charge_correction_in_that_eV": 3.64, "film's_bonds_changed": "none", "neighbours_Å": "O 1.99, O 2.04, O 2.10, O 2.12, O 2.17, O 2.24", "guest's_Bader_charge_e": 1.96, "cell's_moment_μB": 2.0, "guest's_Hirshfeld_moment_μB": 1.87, "lowest_empty_level": {"over_the_film's_valence_edge_eV": -0.52, "share_on_the_guest": 0.75}, "atoms_within_3.6_Å_of_the_guest_xyz": "O -0.43 1.27 1.47; O -0.94 -1.66 -0.71; O 2.01 0.51 0.34; O -0.18 1.28 -1.68; O 1.32 -1.24 -1.19; O -2.21 0.03 0.37; Si 0.07 -1.95 -2.01; Si 2.71 -0.87 -0.33; Si -2.12 1.04 1.69; Si -2.58 -1.45 -0.41; O 0.81 -1.85 2.25; O -0.38 -0.93 -3.15; Si 0.31 2.93 -1.55; Si 2.54 2.14 0.24; Si -0.22 0.67 -3.29; Si 0.55 2.35 2.40; O 1.83 2.69 -1.08; O -0.54 3.54 -0.33"}, "cell 4": {"from_its_crystal_eV": 5.06, "charge_correction_in_that_eV": 3.31, "film's_bonds_changed": {"broken": {"Si–O": 1}, "made": {"Si–O": 1}}, "neighbours_Å": "O 1.80, O 2.01, O 2.04, O 2.07, O 2.19", "guest's_Bader_charge_e": 1.91, "cell's_moment_μB": 2.0, "guest's_Hirshfeld_moment_μB": 1.87, "highest_filled_level": {"over_the_film's_valence_edge_eV": -1.6, "share_on_the_guest": 0.79}, "lowest_empty_level": {"over_the_film's_valence_edge_eV": 0.02, "share_on_the_guest": 0.79}, "atoms_within_3.6_Å_of_the_guest_xyz": "O 1.16 -0.70 1.19; O -0.36 -0.83 -1.80; O 0.39 1.84 0.79; O -1.63 1.22 -0.34; O -0.55 -2.10 0.27; Si 0.58 -2.21 1.50; Si -1.03 -2.31 -1.28; Si -1.15 2.51 0.64; Si -0.63 0.13 -3.15; O 0.56 1.23 -2.96; Si 1.81 2.39 1.53; O -1.95 -0.04 2.87; Si -2.78 1.43 -1.59"}}}}, "run_times": ["the guest's starting places, by geometry alone, 4 runs: 10 to 11 s each on 4 vCPUs (AMD EPYC).", "relaxations with a learned potential, and not DFT, 32 runs (109 atoms): 4 to 22 s each on one shared H100.", "relaxations at each charge, in r²SCAN at the searches' cutoff, in our DFT code, 4 runs (109 atoms): 174 to 198 s each on one H200.", "single points in r²SCAN, then r²SCAN+rVV10, then PBEsol, with the search for lower states, in our DFT code, 20 runs (108 to 109 atoms): 39 to 306 s each on 8 vCPUs (AMD EPYC).", "single points in HSE06, then DD-PBE0, with the search for lower states, in our DFT code, 20 runs (108 to 109 atoms): 13 to 58 s each on one H200.", "relaxations of the film with the guest taken out, in r²SCAN at the searches' cutoff, in our DFT code, 4 runs (108 atoms): 238 to 486 s each on 4 vCPUs (AMD EPYC).", "single points in r²SCAN, with the search for lower states, in our DFT code (108 atoms): 31 s on 8 vCPUs (AMD EPYC).", "the free atom in r²SCAN, in our DFT code (1 atoms): 92 s on 8 vCPUs (AMD EPYC).", "the free atom in r²SCAN+rVV10, in our DFT code (1 atoms): 97 s on 8 vCPUs (AMD EPYC).", "the free atom in PBEsol, in our DFT code (1 atoms): 85 s on 8 vCPUs (AMD EPYC).", "the free atom in HSE06, in our DFT code (1 atoms): 114 s on 8 vCPUs (AMD EPYC).", "the free atom in DD-PBE0, in our DFT code (1 atoms): 299 s on 8 vCPUs (AMD EPYC).", "the guest's own crystal, relaxed in r²SCAN, in our DFT code (1 atoms): 15 s on 8 vCPUs (AMD EPYC).", "the guest's own crystal, relaxed in r²SCAN+rVV10, in our DFT code (1 atoms): 14 s on 8 vCPUs (AMD EPYC).", "the guest's own crystal, relaxed in PBEsol, in our DFT code (1 atoms): 9 s on 8 vCPUs (AMD EPYC)."]}